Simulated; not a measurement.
{"formula": "KCa2NpO6", "space_group": "R3", "property": "electric field gradients and quadrupole couplings", "method": {"name": "r²SCAN", "program": "dft", "known_error": "In our tests on 74 crystals, 83 quadrupole couplings of various elements lay typically 10% from the measured ones, and within 25% four times in five, though small ones can be far off."}, "notes": ["The gradients are for atoms at rest. Vzz is the tensor's principal value of largest size. A coupling is the size of eQVzz/h, for the isotope's tabulated quadrupole moment Q (Stone, IAEA, INDC(NDS)-0833, 2021). A site's number counts its element's sites in the structure's order. The gradients are calculated with harder PAW data than usual, which can change the gradients at elements other than Np by about a tenth.", "Spin–orbit coupling is left out, which can move the gradients at and beside Np. In our tests it moved some heavy elements' by next to nothing, and Bi's in Bi₂Se₃ by over half.", "The remaining notes are on the crystal's structure and ground state.", "Where empty 5f levels set the gap, that in r²SCAN can be far narrower than a hybrid functional's, and we haven't tested it against measurement.", "With spin–orbit coupling a gap in r²SCAN is usually too narrow, so it needn't be nearer the real one than the gap without."], "values": {"sites": {"K": {"Vzz_1e21_V_per_m2": 2.17, "asymmetry": 0.0, "isotope": "39K", "quadrupole_coupling_size_MHz": 3.16, "highest_NQR_line_MHz": 1.58}, "Ca1": {"Vzz_1e21_V_per_m2": 2.68, "asymmetry": 0.0, "isotope": "43Ca", "quadrupole_coupling_size_MHz": 2.65, "highest_NQR_line_MHz": 0.568}, "Ca2": {"Vzz_1e21_V_per_m2": 0.0}, "Np": {"Vzz_1e21_V_per_m2": 9.4, "asymmetry": 0.0, "Vzz_axis": "along c"}, "O1": {"Vzz_1e21_V_per_m2": 2.86, "asymmetry": 0.46, "isotope": "17O", "quadrupole_coupling_size_MHz": 1.77, "highest_NQR_line_MHz": 0.511}, "O2": {"Vzz_1e21_V_per_m2": 3.2, "asymmetry": 0.42, "isotope": "17O", "quadrupole_coupling_size_MHz": 1.98, "highest_NQR_line_MHz": 0.576}}}, "structure": {"cell": {"a": 5.909, "c": 15.713}, "sites": [["K", "3a", 0, 0, 0], ["Ca", "3a", 0, 0, 0.2128], ["Ca", "3a", 0, 0, 0.7326], ["Np", "3a", 0, 0, 0.5274], ["O", "9b", 0.0389, 0.3637, 0.1289], ["O", "9b", 0.095, 0.7088, 0.2749]], "relaxed_in": "r²SCAN", "starting_structure": "a calculated one from the Alexandria database"}, "ground_state": {"method": "r²SCAN", "program": "dft", "energy_above_hull_meV_per_atom": 72, "magnetic_order": "none"}, "notes_on_the_results": {"notes": ["At Ca2, Vzz is under 0.005 in size, and is counted as zero."]}, "run_times": {"this_property": ["r²SCAN single point with electric field gradients (10 atoms, 320 k-points, 800 eV cutoff): 68 s on 4 vCPUs (Intel Xeon)."]}}